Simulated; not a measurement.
{"material": "R-3c AlF₃(01-12) on Fm-3m TiC(100)", "what": "A dielectric film's permittivity, and the inverse capacitance of its ideal interface, calculated in r²SCAN+rVV10", "check_against_measurements": "The interface capacitance from this method failed its check against measurements, so it is only an ideal, abrupt interface's and shouldn't be taken for a real device's. On six measured capacitors it did worse than guessing, being about 60 m²/F too low for two of amorphous Al₂O₃, for which sapphire stood in, and from 7 too low to 9 too high for the others. The permittivities were far better than guessing, but also missed the bars that were set beforehand: the static one through a few crystals with soft modes, and the electronic one narrowly.", "cell": {"method": "Both lattices are from r²SCAN+rVV10 in VASP, and the electrode is strained to fit the film. This is the pair's smallest fit, whose faces needn't be those that would grow. The learned potential PET-MAD, with D3's dispersion, relaxed 32 placings and chose the endings and how the two lie. r²SCAN+rVV10 in our DFT code then relaxed the stack to 0.01 eV/Å, within any symmetry that it nearly had, and with the electrode's last 3 Å held where that potential left it. The DFT runs have no spin. It wasn't searched for unstable modes, and nothing tests whether the two would react.", "film": {"bulk_lattice_lengths_A": [4.795, 4.795, 12.48], "atoms": 112, "thickness_between_outer_atoms_A": 24.3, "plane_at_the_interface_before_relaxing": "2 F"}, "electrode": {"bulk_lattice_lengths_A": [4.326, 4.326, 4.326], "atoms": 50, "thickness_between_outer_atoms_A": 8.7, "plane_at_the_interface_before_relaxing": "5 Ti and 5 C", "strain_in_the_plane": "+3.3% and −0.9%"}, "shortest_distance_across": "2.18 Å, from the electrode's Ti to the film's F"}, "definitions": "The permittivity is along the film's normal. For a film of thickness t, 1/C per area is t/(ε ε₀) plus this one interface's inverse capacitance, and a capacitor's other interface adds its own. t counts from where the film would begin if all its atoms had the density of its middle, and each Å by which that plane is moved into the film adds 11.29/ε m²/F. A negative value only means that the film acts thinner than t. The added oxide thickness is the same quantity in Å of SiO₂. The electrode's imperfect screening is included. A small part of that, the Fermi level's rise within its bands, was worked out from its levels outside the program. Here t counts from 2.09 Å above the electrode's highest atom. Our DFT code's own output counts t from the input's dielectric_boundary, midway between the two sides, and lacks that small part, so it prints another value.", "with_relaxed_ions": {"method": "r²SCAN+rVV10, on 4×4 k-points with 0.15 eV of Gaussian smearing. A charged sheet over the film draws in 3×10¹² electrons per cm², and the values come from a straight line through the potential's change in the film. The ions relax in its field, at 0 K, with the film free along its normal and in shear but clamped in its plane. Constant forces cancel those that the first relaxation left.", "program": "Our DFT code (PAW, 500 eV)", "known_error": "The permittivity was a median of 4% from measurements at room temperature, on 39 crystals, but four of the five measured above 30 came out 18 to 110% too high. The inverse capacitance failed its check, and in trials on about 40 stacks a thicker film, a tighter relaxation or an electrode's finer k-mesh moved it by up to 0.8 m²/F, but for one that then fell into another structure.", "errors_from_the_lines_bend_and_any_leak_alone": {"permittivity": 0.02, "inverse_capacitance_m2_per_F": 0.2}, "static_permittivity": 4.86, "inverse_interface_capacitance_m2_per_F": 3.2, "added_oxide_thickness_A": 1.1}, "with_frozen_ions": {"method": "r²SCAN+rVV10, on 4×4 k-points with 0.15 eV of Gaussian smearing. A charged sheet over the film draws in 3×10¹² electrons per cm², and the values come from a straight line through the potential's change in the film. The ions are frozen.", "program": "Our DFT code (PAW, 500 eV)", "known_error": "The permittivity was 5% too high on average, against 36 measured crystals. This inverse capacitance wasn't compared with measurements. A k-mesh twice as fine moved it by up to 0.3 m²/F on ten electrodes. VASP repeated it within 0.5 on five of the six stacks that had a value in both codes.", "errors_from_the_lines_bend_and_any_leak_alone": {"permittivity": 0.001, "inverse_capacitance_m2_per_F": 0.04}, "electronic_permittivity": 1.98, "inverse_interface_capacitance_m2_per_F": 5.0, "added_oxide_thickness_A": 1.7}, "bulk_crystal": {"method": "The dielectric response of the film's bulk crystal in r²SCAN+rVV10, along the film's normal, at 0 K and in a fixed cell", "program": "our DFT code", "known_error": "Against measurements, the electronic value was 5% too high on average (41 crystals). The static one was a median of 5% off (43), but up to 60% too high where a mode is soft, and over three times too high in rutile.", "pressure_at_this_lattice_GPa": 0.3, "static_permittivity": 4.84, "electronic_permittivity": 1.98}, "structure": {"about": "As relaxed above. The first 112 atoms are the film's.", "cell_in_the_plane_A": [[4.795, 4.997], [-4.795, 4.997]], "symbols": "F F F Al Al F F F F F F Al Al F F F F F F Al Al F F F F F F Al Al F F F F F F Al Al F F F F F F Al Al F F F F F F Al Al F F F F F F Al Al F F F F F F Al Al F F F F F F Al Al F F F F F F Al Al F F F F F F Al Al F F F F F F Al Al F F F F F F Al Al F F F Ti C Ti C Ti C Ti C Ti C Ti C Ti C Ti C Ti C Ti C Ti C Ti C Ti C Ti C Ti C Ti C Ti C Ti C Ti C Ti C Ti C Ti C Ti C Ti C Ti C", "positions_A": "1.85 3.81 41.00; 3.84 4.79 39.64; -1.35 7.24 39.67; 2.37 3.72 39.42; -0.07 6.20 39.08; 0.97 2.61 38.94; -3.41 5.21 38.93; -0.61 6.12 37.44; 2.81 3.62 37.58; 1.38 2.04 36.15; 0.90 4.55 36.14; -0.05 6.02 35.73; 2.35 3.53 35.83; 3.30 5.00 35.41; -1.01 7.51 35.42; 1.86 3.42 34.07; 0.45 0.93 34.03; 3.79 4.34 32.68; -1.50 6.83 32.68; 2.34 3.32 32.34; -0.06 5.82 32.31; 0.89 2.31 31.97; 1.39 4.81 31.97; -0.55 5.72 30.59; 2.83 3.22 30.60; 1.39 1.63 29.22; 0.89 4.13 29.22; -0.06 5.62 28.86; 2.34 3.12 28.86; 3.29 4.61 28.51; -1.01 7.10 28.51; 1.85 3.02 27.13; -4.36 5.52 27.14; -1.01 8.93 25.76; -1.50 6.43 25.76; 2.34 2.92 25.39; -0.06 5.41 25.41; 0.90 1.90 25.05; 1.39 4.40 25.05; -0.55 5.32 23.69; -1.96 7.82 23.66; -3.41 6.24 22.33; 0.89 3.72 22.31; -0.08 5.20 21.97; 2.34 2.72 21.91; 3.30 4.21 21.60; -1.02 6.69 21.57; 1.85 2.61 20.17; -4.29 5.19 20.28; -1.07 8.67 18.98; -1.56 5.97 18.80; -2.42 7.56 18.37; -4.83 5.07 18.62; 0.90 1.48 18.04; 1.28 4.01 18.05; -1.60 7.64 16.88; -2.95 3.81 41.00; -0.96 4.79 39.64; -1.35 2.25 39.67; -2.43 3.72 39.42; -0.07 1.20 39.08; 0.97 7.61 38.94; 1.38 5.21 38.93; -0.61 1.13 37.44; -1.98 3.62 37.58; 1.38 7.04 36.15; -3.90 4.55 36.14; -0.05 1.03 35.73; -2.45 3.53 35.83; -1.50 5.00 35.41; -1.01 2.52 35.42; -2.94 3.42 34.07; 0.45 5.92 34.03; -1.01 4.34 32.68; -1.50 1.84 32.68; -2.46 3.32 32.34; -0.06 0.82 32.31; 0.89 7.31 31.97; -3.41 4.81 31.97; -0.55 0.72 30.59; -1.97 3.22 30.60; 1.39 6.63 29.22; -3.90 4.13 29.22; -0.06 0.62 28.86; -2.45 3.12 28.87; -1.50 4.60 28.51; -1.01 2.11 28.51; 1.85 8.02 27.13; 0.43 5.51 27.14; -1.01 3.93 25.75; 3.29 6.43 25.76; -2.46 2.91 25.40; -0.06 0.42 25.42; 0.89 6.90 25.05; -3.41 4.40 25.05; 4.24 5.32 23.69; -1.99 2.80 23.66; 1.38 6.22 22.25; 0.88 8.71 22.29; -0.06 0.23 21.99; -2.47 2.71 21.91; -1.52 4.21 21.62; -1.01 1.70 21.60; 1.92 7.66 20.15; 0.38 4.99 20.25; -1.11 3.57 18.52; 3.32 6.07 18.76; 2.23 7.50 18.33; -0.09 5.00 18.57; 0.74 6.48 18.27; -3.57 4.00 18.07; 2.43 7.17 16.70; -0.98 7.94 6.10; -0.03 5.94 6.00; -0.02 5.94 8.17; -0.98 7.94 8.16; -0.98 7.94 10.31; -0.02 5.94 10.31; -0.02 5.96 12.45; -0.98 7.93 12.49; -1.00 7.94 14.60; -0.02 5.93 14.67; 1.89 6.94 6.10; 2.85 4.94 6.00; 2.85 4.94 8.17; 1.89 6.94 8.16; 1.89 6.94 10.31; 2.85 4.94 10.31; 2.85 4.94 12.45; 1.89 6.94 12.48; 1.91 6.94 14.60; 2.86 4.94 14.63; -1.94 4.94 6.10; -0.98 2.94 6.00; -0.98 2.94 8.17; -1.94 4.94 8.16; -1.94 4.94 10.31; -0.98 2.94 10.31; -0.99 2.94 12.44; -1.94 4.94 12.46; -1.94 4.94 14.50; -0.95 2.97 14.57; 0.93 3.94 6.10; -2.90 6.94 6.00; -2.90 6.94 8.17; 0.93 3.94 8.16; 0.93 3.94 10.31; -2.90 6.94 10.31; -2.89 6.94 12.44; 0.94 3.95 12.46; 0.92 3.94 14.51; -2.93 6.92 14.58; -0.03 0.94 6.10; 0.93 8.94 6.00; 0.93 8.94 8.17; -0.03 0.94 8.16; -0.02 0.94 10.31; 0.93 8.94 10.31; 0.93 8.92 12.45; -0.03 0.94 12.46; -0.01 0.94 14.50; 0.93 8.95 14.64"}, "run_times": ["structure search with the learned potential PET-MAD and D3 (162 atoms): 654 s on 16 vCPUs (AMD EPYC).", "r²SCAN+rVV10 relaxation of the stack in our DFT code (162 atoms): 437 s on 32 vCPUs (AMD EPYC).", "r²SCAN+rVV10 gating of the stack with frozen ions in our DFT code (162 atoms): 765 s on 16 vCPUs (AMD EPYC).", "r²SCAN+rVV10 gating of the stack with relaxed ions in our DFT code (162 atoms): 2,172 s on 32 vCPUs (AMD EPYC).", "r²SCAN+rVV10 dielectric response of the bulk crystal in our DFT code (8 atoms): 24 s on 16 vCPUs (AMD EPYC)."]}